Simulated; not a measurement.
{"material": "amorphous SiO₂/largely crystalline HfO₂ with an oxide layer of 50% Gd and 50% La", "family": "dipole layers between amorphous silica and largely crystalline hafnia", "design": {"dopant": "La", "codopant": "Gd", "share": 50}, "added_cations_1e14_per_cm2": {"Gd": 3.63, "La": 3.63}, "method": "Learned potentials made this structure. NEP89 quenched the two films, and PET-MAD relaxed them, and then, with every mass set to 25 u, melted the middle of the stack at 5000 K, held it at 3200 K for 4.5 ps, cooled it to 1400 K in 9 ps and then to 100 K, and relaxed it. r²SCAN in VASP at 420 eV (PAW, Γ point, dipole correction) then relaxed it for up to 12 steps, towards 0.12 eV/Å. Atoms tagged 0 stayed where the potentials put them, and those tagged 2 moved as one body. A threshold shift is the vacuum step of a blank, which is the same stack with a layer of HfO₂, less this stack's. The learned potential is poor for open 4f shells, so it melted Y in place of Gd, and only the DFT relaxation tells the two apart. There Gd is trivalent, with its 4f electrons held in the core, so their levels are left out of the gap. Our DFT code has no PAW file of Eu, Gd or Yb with 4f in the core, so VASP calculated these cells. The undoped ones are our DFT code's.", "check_against_measurements": "This method missed its check: for six elements, differences between mean shifts were 0.32 V off, where 0.25 was allowed and predicting no change gives 0.44. That supports a large change's direction, and not its size. The other quantities are unchecked. Measured with Gd alone, in other stacks: about −0.35 V from a cap of unknown dose, though +0.11 V without the gate's silicon overlayer (Caraveo-Frescas et al., Applied Physics Letters, 2012).", "limits": "There is no silicon channel, gate metal or fixed charge, and the layer was put at the interface by hand. The potentials have no explicit long-range electrostatics. PET-MAD's energies favour large dipoles more than r²SCAN's do, so it probably exaggerates differences between layers. The slab's free faces can set its gap. The melt's height is fixed by an assumed volume for each oxide, which the added thickness mostly repeats.", "note": "This is one small glass. Its step scatters from glass to glass by 0.6 to 1.2 V, depending on the layer, so only the mean of many is a prediction. A state's shares are of its weight inside VASP's PAW spheres, and another division would give other shares.", "zero_of_the_shifts": "The blank only adds HfO₂ to HfO₂, which should shift nothing, yet its vacuum step lies 0.26 ± 0.05 V from that of the stack with no layer, for an unknown cause. So the zero of these shifts is unsure by about that much, and those from the blank were mostly more negative than the measured ones.", "threshold_shift_of_all_cells_V": {"mean": -0.617, "standard_error": 0.077, "cells": 128, "mean_from_the_stack_with_no_layer": -0.352}, "r2SCAN": {"vacuum_step_hafnia_less_silica_eV": -2.369, "slab_gap_eV": 3.896, "highest_filled_state_shares": {"Si": 0.0, "O": 0.9, "Hf": 0.01, "La": 0.05, "Gd": 0.04}, "lowest_empty_state_shares": {"Si": 0.0, "O": 0.14, "Hf": 0.86, "La": 0.0, "Gd": 0.0}, "threshold_shift_V": 0.675, "largest_force_left_eV_per_angstrom": 0.071, "dopants": {"Gd": {"effective_coordination_number": 5.73, "oxygen_bond_angstrom": 2.323, "share_of_its_oxygens_on_Si": 0.48, "share_of_its_oxygens_on_Hf": 0.52}, "La": {"effective_coordination_number": 5.14, "oxygen_bond_angstrom": 2.419, "share_of_its_oxygens_on_Si": 0.76, "share_of_its_oxygens_on_Hf": 0.18}}, "Si_O_Si_bridges": 39, "oxygens_on_one_Si": 18, "O_O_bonds": 0}, "structure_from_the_learned_potentials": {"cell_angstrom": [10.5, 10.5, 29.0], "elements": "Si O O O O O Si O O O O O Si Si O Si O O O Si O O O Si O Si Si Si O O Si Si O Si Si Si O O O Si Si O Si O O Si O O O O O Si O Si O O O O Si O Si O Si O O O O O O O O O O O O O O O Hf Hf O O O O O Hf Hf Hf Hf O O O O O O O Hf O Hf Hf O Hf O Hf Hf O O O O O Hf O O O O O O Hf O O O Hf O O Hf Hf O Hf O O Hf O Hf Hf O Hf O O O O O O Hf Hf La La O La O O O O O O Gd O Gd Gd O Gd O O La O", "tags": "11011111001111111000010010000111011000100000100000101010101000101110011111122212122121211121221121222221222111211212211212111112221221221112221111111111111111111111", "positions_angstrom": [[9.715, 1.126, 11.674], [1.813, 6.398, 12.883], [5.498, 1.942, 7.763], [3.969, 5.193, 14.667], [8.273, 0.405, 11.832], [3.586, 7.903, 9.977], [2.534, 6.846, 9.369], [8.642, 5.504, 16.465], [8.62, 5.064, 6.664], [3.021, 6.167, 7.97], [2.901, 2.744, 12.259], [6.645, 4.259, 13.815], [5.115, 7.755, 10.557], [4.51, 9.713, 12.952], [7.86, 6.668, 14.188], [9.485, 0.552, 15.933], [8.006, 7.801, 11.143], [2.45, 4.68, 5.761], [6.457, 4.384, 7.992], [3.416, 8.642, 6.224], [3.221, 0.674, 7.403], [8.301, 5.886, 9.209], [1.993, 8.897, 7.02], [6.089, 3.212, 6.941], [9.316, 4.58, 14.005], [8.752, 9.887, 7.286], [2.376, 6.126, 6.455], [6.188, 8.374, 7.775], [5.011, 3.895, 5.938], [3.863, 1.68, 9.89], [1.044, 5.815, 11.606], [4.004, 1.836, 11.515], [9.232, 0.253, 5.986], [8.62, 6.395, 10.729], [8.692, 6.949, 15.65], [0.744, 7.982, 7.547], [3.233, 3.182, 7.756], [9.786, 8.64, 7.458], [1.138, 7.625, 9.068], [7.53, 5.58, 7.779], [8.826, 3.444, 6.565], [0.48, 1.343, 7.603], [0.002, 1.269, 6.044], [3.533, 9.895, 5.194], [2.216, 5.681, 10.456], [3.462, 3.5, 6.157], [7.404, 2.807, 6.093], [4.726, 8.61, 7.158], [8.807, 0.345, 8.605], [3.287, 2.171, 5.25], [5.314, 6.257, 11.046], [3.953, 1.818, 8.305], [0.426, 0.419, 12.411], [2.821, 0.724, 5.797], [0.545, 4.294, 11.871], [9.991, 2.781, 5.637], [5.426, 2.423, 12.011], [9.069, 2.975, 8.107], [7.876, 5.205, 13.429], [6.768, 6.92, 7.357], [9.789, 1.638, 8.664], [0.836, 6.633, 6.617], [10.336, 3.634, 13.12], [7.237, 9.408, 7.112], [5.27, 8.707, 11.921], [10.166, 1.733, 10.22], [9.32, 2.495, 12.574], [3.229, 7.18, 5.543], [1.272, 0.677, 5.283], [10.223, 6.545, 11.046], [3.695, 0.346, 12.129], [6.034, 8.426, 9.385], [6.484, 0.068, 17.792], [8.874, 5.161, 20.15], [8.994, 1.743, 20.132], [10.04, 5.327, 23.757], [1.983, 5.333, 23.796], [7.551, 3.585, 21.988], [2.35, 1.802, 18.601], [0.835, 0.077, 23.377], [6.168, 5.515, 19.58], [10.077, 3.577, 21.799], [1.984, 8.826, 23.796], [1.145, 7.2, 18.118], [4.784, 5.339, 23.738], [10.291, 0.116, 19.699], [3.415, 8.832, 22.261], [10.198, 3.416, 19.73], [2.243, 5.366, 18.306], [0.854, 8.83, 19.989], [4.786, 1.838, 23.739], [6.252, 3.872, 17.703], [10.077, 7.079, 21.8], [4.826, 7.084, 21.779], [1.036, 1.824, 20.115], [6.192, 1.951, 19.438], [8.668, 5.335, 22.284], [3.598, 3.597, 18.086], [8.667, 1.835, 22.284], [0.835, 7.08, 23.378], [7.553, 7.087, 21.988], [6.076, 0.087, 23.371], [4.785, 8.836, 23.735], [2.369, 8.843, 18.408], [0.836, 3.578, 23.378], [2.297, 0.079, 21.978], [4.825, 3.582, 21.783], [3.647, 5.263, 20.143], [9.163, 0.012, 17.569], [3.673, 6.888, 18.152], [6.077, 3.586, 23.371], [1.663, 5.162, 16.421], [3.689, 8.871, 20.066], [7.225, 5.336, 23.801], [3.74, 1.898, 20.128], [2.299, 3.582, 21.981], [10.04, 8.835, 23.756], [7.815, 8.982, 18.148], [7.696, 8.039, 16.366], [1.986, 1.828, 23.796], [3.85, 0.291, 18.145], [6.077, 7.086, 23.368], [6.134, 8.636, 19.314], [8.817, 9.134, 19.998], [4.867, 7.072, 19.711], [7.818, 5.23, 18.392], [0.522, 0.685, 15.59], [3.416, 1.831, 22.264], [7.227, 1.838, 23.806], [7.549, 0.088, 21.989], [5.023, 3.664, 19.589], [7.224, 8.838, 23.802], [3.415, 5.334, 22.264], [5.2, 0.13, 19.568], [2.296, 7.082, 21.977], [8.667, 8.837, 22.282], [0.838, 5.276, 19.75], [8.67, 7.1, 18.533], [0.983, 3.262, 18.046], [4.824, 0.085, 21.782], [10.044, 1.828, 23.752], [10.075, 0.075, 21.797], [10.317, 7.101, 19.702], [7.234, 2.032, 17.51], [7.841, 8.968, 13.002], [4.276, 4.805, 12.492], [6.043, 1.938, 15.91], [7.109, 1.871, 13.633], [3.454, 9.241, 14.06], [10.176, 7.401, 15.298], [8.821, 3.497, 18.168], [5.76, 10.313, 13.837], [2.92, 8.905, 16.525], [0.814, 3.122, 14.279], [10.325, 3.868, 16.182], [8.068, 5.281, 11.829], [4.474, 10.423, 15.94], [4.466, 3.569, 15.962], [8.794, 2.086, 16.053], [1.858, 1.16, 13.869], [8.533, 10.374, 14.825], [1.302, 0.112, 18.266], [2.069, 7.127, 15.088], [3.372, 1.702, 15.496]]}, "structure_after_r2SCAN": {"cell_angstrom": [10.5, 10.5, 29.0], "elements": "Si O O O O O Si O O O O O Si Si O Si O O O Si O O O Si O Si Si Si O O Si Si O Si Si Si O O O Si Si O Si O O Si O O O O O Si O Si O O O O Si O Si O Si O O O O O O O O O O O O O O O Hf Hf O O O O O Hf Hf Hf Hf O O O O O O O Hf O Hf Hf O Hf O Hf Hf O O O O O Hf O O O O O O Hf O O O Hf O O Hf Hf O Hf O O Hf O Hf Hf O Hf O O O O O O Hf Hf La La O La O O O O O O Gd O Gd Gd O Gd O O La O", "tags": "11011111001111111000010010000111011000100000100000101010101000101110011111122212122121211121221121222221222111211212211212111112221221221112221111111111111111111111", "positions_angstrom": [[9.744, 1.036, 11.62], [1.792, 6.367, 12.827], [5.498, 1.942, 7.763], [3.974, 5.249, 14.531], [8.293, 0.328, 11.754], [3.567, 7.859, 10.007], [2.516, 6.828, 9.363], [8.586, 5.486, 16.341], [8.62, 5.064, 6.664], [3.021, 6.167, 7.97], [2.915, 2.649, 12.26], [6.638, 4.178, 13.879], [5.118, 7.671, 10.516], [4.544, 9.64, 12.868], [7.813, 6.604, 14.092], [9.558, 0.407, 15.853], [7.957, 7.698, 11.127], [2.45, 4.68, 5.761], [6.457, 4.384, 7.992], [3.416, 8.642, 6.224], [3.221, 0.674, 7.403], [8.316, 5.834, 9.194], [1.993, 8.897, 7.02], [6.089, 3.212, 6.941], [9.312, 4.501, 13.931], [8.752, 9.887, 7.286], [2.376, 6.126, 6.455], [6.188, 8.374, 7.775], [5.011, 3.895, 5.938], [3.868, 1.7, 9.878], [1.019, 5.746, 11.57], [4.04, 1.796, 11.484], [9.232, 0.253, 5.986], [8.578, 6.296, 10.717], [8.632, 6.93, 15.546], [0.744, 7.982, 7.547], [3.233, 3.182, 7.756], [9.786, 8.64, 7.458], [1.122, 7.611, 9.074], [7.53, 5.58, 7.779], [8.826, 3.444, 6.565], [0.48, 1.343, 7.603], [0.002, 1.269, 6.044], [3.533, 9.895, 5.194], [2.187, 5.628, 10.418], [3.462, 3.5, 6.157], [7.404, 2.807, 6.093], [4.726, 8.61, 7.158], [8.807, 0.345, 8.605], [3.287, 2.171, 5.25], [5.321, 6.143, 10.902], [3.953, 1.818, 8.305], [0.445, 0.29, 12.334], [2.821, 0.724, 5.797], [0.594, 4.209, 11.865], [9.991, 2.781, 5.637], [5.446, 2.409, 11.984], [9.069, 2.975, 8.107], [7.844, 5.116, 13.395], [6.768, 6.92, 7.357], [9.789, 1.638, 8.664], [0.836, 6.633, 6.617], [10.354, 3.531, 13.086], [7.237, 9.408, 7.112], [5.264, 8.529, 11.936], [10.2, 1.716, 10.208], [9.348, 2.393, 12.539], [3.229, 7.18, 5.543], [1.272, 0.677, 5.283], [10.177, 6.443, 11.047], [3.799, 0.261, 11.98], [6.018, 8.421, 9.385], [6.627, 0.098, 17.761], [8.917, 5.188, 20.01], [9.032, 1.734, 19.931], [10.072, 5.333, 23.574], [2.015, 5.338, 23.613], [7.583, 3.59, 21.805], [2.423, 1.814, 18.439], [0.867, 0.083, 23.194], [6.192, 5.531, 19.432], [10.109, 3.582, 21.616], [2.016, 8.832, 23.613], [1.237, 7.221, 18.004], [4.816, 5.344, 23.555], [10.345, 0.103, 19.52], [3.447, 8.837, 22.078], [10.267, 3.42, 19.569], [2.295, 5.368, 18.146], [0.9, 8.855, 19.842], [4.818, 1.844, 23.556], [6.327, 3.87, 17.592], [10.109, 7.084, 21.617], [4.858, 7.089, 21.596], [1.068, 1.818, 19.934], [6.214, 1.983, 19.321], [8.7, 5.34, 22.101], [3.673, 3.611, 17.917], [8.699, 1.84, 22.1], [0.867, 7.085, 23.195], [7.585, 7.092, 21.805], [6.108, 0.092, 23.188], [4.817, 8.842, 23.552], [2.421, 8.871, 18.277], [0.868, 3.584, 23.195], [2.329, 0.084, 21.795], [4.857, 3.588, 21.6], [3.672, 5.273, 19.986], [9.308, -0.212, 17.462], [3.757, 6.839, 17.969], [6.109, 3.591, 23.188], [1.661, 5.222, 16.291], [3.719, 8.844, 19.92], [7.257, 5.342, 23.618], [3.768, 1.929, 19.974], [2.331, 3.588, 21.798], [10.072, 8.84, 23.572], [7.854, 8.933, 18.042], [7.612, 7.995, 16.272], [2.019, 1.834, 23.613], [3.932, 0.29, 18.045], [6.109, 7.092, 23.185], [6.16, 8.627, 19.178], [8.866, 9.086, 19.881], [4.895, 7.074, 19.541], [7.852, 5.248, 18.28], [0.582, 0.373, 15.436], [3.448, 1.837, 22.081], [7.26, 1.844, 23.623], [7.581, 0.094, 21.806], [5.059, 3.683, 19.428], [7.257, 8.843, 23.619], [3.447, 5.339, 22.08], [5.282, 0.144, 19.438], [2.328, 7.087, 21.793], [8.699, 8.843, 22.099], [0.867, 5.281, 19.572], [8.766, 7.087, 18.36], [1.073, 3.284, 17.923], [4.856, 0.09, 21.599], [10.077, 1.834, 23.569], [10.107, 0.08, 21.614], [10.381, 7.117, 19.544], [7.331, 2.048, 17.442], [7.902, 8.896, 12.948], [4.169, 4.805, 12.372], [6.198, 1.89, 15.828], [7.134, 1.798, 13.527], [3.426, 9.284, 13.968], [10.1, 7.413, 15.172], [8.883, 3.55, 18.049], [5.804, 10.238, 13.736], [3.024, 8.892, 16.434], [0.798, 2.982, 14.254], [10.342, 3.908, 16.088], [8.006, 5.166, 11.792], [4.606, 10.405, 15.856], [4.639, 3.608, 15.79], [8.983, 1.959, 16.122], [1.927, 1.0, 13.802], [8.5, 10.355, 14.768], [1.381, 0.129, 18.122], [2.063, 7.185, 14.993], [3.479, 1.699, 15.445]]}, "run_times": ["melt and quench of 2 cells with the learned potential PET-MAD, 64 runs (164 atoms): 2,233 to 5,214 s each on 4 vCPUs (AMD EPYC, Intel Xeon).", "r²SCAN relaxation in VASP, 128 runs (164 atoms): 1,324 to 6,794 s each on 16 vCPUs (AMD EPYC, Intel Xeon).", "HSE06 single point in VASP, 4 runs (164 atoms): 1,535 to 2,508 s each on 16 vCPUs (AMD EPYC)."]}